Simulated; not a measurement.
{"formula": "La3Ge2Si2", "space_group": "C2/m", "property": "orbital make-up of the electronic states", "method": {"name": "r²SCAN, with Löwdin's projections of the states", "program": "our DFT code", "known_error": "In our tests on 61 crystals, our DFT code and VASP agreed within 0.05 eV on a centre and 1 point on a share nine times in ten, but another choice of orbitals often changes a share by 10 to 60% of itself, and typically moves a centre by 0.1 eV, or by 0.3 for an early metal's d and 0.7 for a metal's p."}, "notes": ["Our DFT code projects the states on free atoms' orbitals, made orthogonal by Löwdin's method, and our own script averages over energy, so counts and shares are approximate.", "A shell's centre is the mean energy of the middle 80% of its filled states, over all its element's atoms, and its marks are the means around their 10% and 90% points. Its count includes its share of the bonds, so a formally empty shell has one too.", "Energies are from the Fermi level, and states are counted down to −12 eV, or −17 for La 5d, Ge 4s, Ge 4p and Si 3p. A shell may have gaps between its marks, so its centre is a mean and needn't be a level. Weight in a distant band can pull a mark far out, and the centre too.", "Densities of states are of both spins, and are converged to about 5%, except beside narrow peaks and in dips. Those at the Fermi level are averaged over about 0.1 eV, so beside a steep edge they take in its tail.", "The rest of the states lies in shells that aren't named, such as most elements' outer s, or in no orbital, as between the atoms. Most metals' empty p shells aren't projected on, so their neighbours' counts and shares take in part of that weight.", "The d shell of La is wide enough to take in part of the neighbours' states, so its weight in the filled states and at the Fermi level can be too high.", "The f shell of La is empty in the free atom, so its count is mixed in from other states, and its weight in the filled states and at the Fermi level depends much on the projection."], "values": {"filled_shells": {"La 5d": {"electrons_per_atom": 2.2, "centre_eV": -2.23, "lower_mark_eV": -7.4, "upper_mark_eV": -0.5}, "La 4f": {"electrons_per_atom": 0.2, "centre_eV": -1.48, "lower_mark_eV": -5.1, "upper_mark_eV": -0.2}, "Ge 4s": {"electrons_per_atom": 1.3, "centre_eV": -8.28, "lower_mark_eV": -9.9, "upper_mark_eV": -5.0}, "Ge 4p": {"electrons_per_atom": 2.9, "centre_eV": -2.17, "lower_mark_eV": -4.6, "upper_mark_eV": -0.7}, "Si 3p": {"electrons_per_atom": 2.7, "centre_eV": -3.55, "lower_mark_eV": -8.1, "upper_mark_eV": -1.2}}, "states_at_the_fermi_level_per_eV_per_atom": 0.35, "mean_states_per_eV_per_atom_in_ranges_from_the_fermi_level": {"−1.5 to 0 eV": 0.53, "−0.3 to 0 eV": 0.36, "0 to 0.3 eV": 0.44, "0 to 1.5 eV": 0.66}, "shares_at_the_fermi_level_percent": {"La 5d": 53, "Ge 4p": 17, "Si 3p": 11, "La 4f": 9, "Ge 4s": 1, "the rest": 10}, "states_at_the_fermi_level_per_eV_per_atom_of_its_element": {"La 5d": 0.44, "La 4f": 0.072, "Ge 4s": 0.013, "Ge 4p": 0.21, "Si 3p": 0.14}}, "structure": {"cell": {"a": 11.233, "b": 4.251, "c": 8.435, "beta": 119.47}, "sites": [["La", "2a", 0, 0, 0], ["La", "4i", 0.1674, 0, 0.636], ["Ge", "4i", 0.4614, 0, 0.6954], ["Si", "4i", 0.3011, 0, 0.0725]], "relaxed_in": "r²SCAN", "starting_structure": "a calculated one from the Alexandria database"}, "ground_state": {"method": "r²SCAN", "program": "our DFT code", "energy_above_hull_meV_per_atom": 0, "magnetic_order": "none"}, "notes_on_the_results": {"notes": ["Within 1.5 eV of the Fermi level the density of states, per eV and atom and averaged over about 0.1 eV, is highest (1.18) at the upper end of that range. Within 1.5 eV of the Fermi level it is lowest (0.35) at −0.05 eV."]}, "run_times": {"this_property": ["Our DFT code, r²SCAN single point with density of states (7 atoms, 10×10×10 k-mesh, 18×18×18 k-mesh for the density of states): 76 s on 16 vCPUs (AMD EPYC)."]}}